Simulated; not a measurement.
{"formula": "Sr3SnTe4", "space_group": "P4/mmm", "property": "dielectric response", "method": {"name": "r²SCAN perturbation theory for the field, and r²SCAN+rVV10 finite displacements for the vibrations, at 0 K", "program": "dft", "known_error": "In our tests against measurements, in r²SCAN, electronic permittivities of main-group and closed-shell compounds were typically 4% too high (65 crystals)."}, "notes": ["In our tests on crystals that have gaps under 1.5 eV and no Pb or Bi, the electronic permittivity was up to 40% off.", "The indices and the reflectance, at normal incidence, hold well below the gap and above the vibrations, and the polarisability is by Clausius and Mossotti's relation. A single permittivity is a mean over directions, and the single index and the reflectance follow from the mean electronic permittivity. The principal indices are listed lowest first, and the birefringence is their spread.", "Tensors have x along a and y in the plane of a and b, and a Born tensor is that of the atom at its site's listed position, with a row for each direction of the field. An element's sites are numbered in the structure's order.", "The listed frequencies are harmonic, at Γ and transverse, with each degenerate set given once, and a negative one is imaginary. Stability away from Γ wasn't calculated.", "The values leave out spin–orbit coupling.", "The remaining notes are on the crystal's structure and ground state.", "Without spin–orbit coupling, a narrow gap in r²SCAN+rVV10 of a compound of Sb, Te, Hg or Tl can be too wide as well as too narrow.", "With spin–orbit coupling a gap in r²SCAN+rVV10 is usually too narrow, so it needn't be nearer the real one than the gap without."], "caution": "Some of these results are doubtful; see the notes after them.", "values": {"static_permittivity": null, "electronic_permittivity": 10.3, "ionic_permittivity": null, "refractive_index": 3.21, "principal_refractive_indices": [2.666, 3.446, 3.446], "birefringence": 0.78, "reflectance_below_the_gap": 0.275, "electronic_polarisability_Å3_per_formula_unit": 51.8, "static_permittivity_tensor": null, "electronic_permittivity_tensor": [[11.9, 0, 0], [0, 11.9, 0], [0, 0, 7.11]], "born_charges_e": [{"site": "Sr1", "mean": 2.6, "tensor": [[2.4, 0, 0], [0, 2.4, 0], [0, 0, 2.98]]}, {"site": "Sr2", "mean": 2.15, "tensor": [[2.15, 0, 0], [0, 2.15, 0], [0, 0, 2.17]]}, {"site": "Sn", "mean": 5.66, "tensor": [[6.6, 0, 0], [0, 6.6, 0], [0, 0, 3.79]]}, {"site": "Te1", "mean": -2.5, "tensor": [[-2.34, 0, 0], [0, -2.34, 0], [0, 0, -2.83]]}, {"site": "Te2", "mean": -4.91, "tensor": [[-6.51, 0, 0], [0, -6.51, 0], [0, 0, -1.7]]}, {"site": "Te3", "mean": -2.58, "tensor": [[-2.23, 0, 0], [0, -2.23, 0], [0, 0, -3.29]]}], "infrared_active_frequencies_cm-1": [-66, 33, 45, 60, 71, 102, 120, 133, 135, 140], "permittivity_that_each_adds": null, "other_optical_frequencies_cm-1": [34, 93, 129, 134], "highest_polar_longitudinal_frequency_cm-1": 164}, "structure": {"cell": {"a": 4.657, "c": 13.226}, "sites": [["Sr", "1a", 0, 0, 0], ["Sr", "2h", 0.5, 0.5, 0.2523], ["Sn", "1b", 0, 0, 0.5], ["Te", "1c", 0.5, 0.5, 0], ["Te", "1d", 0.5, 0.5, 0.5], ["Te", "2g", 0, 0, 0.2547]], "relaxed_in": "r²SCAN+rVV10", "starting_structure": "a calculated one, made by putting other elements into a structure from the Materials Project or the Crystallography Open Database and relaxing it with the learned potential PET-OMat"}, "ground_state": {"method": "r²SCAN+rVV10", "program": "dft", "energy_above_hull_meV_per_atom": 24, "magnetic_order": "none"}, "notes_on_the_results": {"notes": ["The least direct gap is only 0.98 eV in r²SCAN+rVV10, whose gaps are usually too narrow, so the electronic permittivity and the figures that grow with it may be too large. In our tests r²SCAN's ε∞ was 7% above measurement in GaAs, but 29% in Cu₂O, whose band edge has d states.", "The static permittivity is too unsure to count as a result. A vibration at Γ is imaginary, at 66i cm⁻¹, so in r²SCAN+rVV10 the crystal would distort, unless zero-point motion or heat holds it. The ions' response holds only at a minimum. Moving the atoms along the vibration at 66i cm⁻¹ would lower the space group to Amm2 or Pmm2, or further, depending on how its components are combined. From the electrons and the real vibrations alone, the static permittivity would be 14.9 in the plane of a and b and 22.7 along c, with a mean of 17.5. That leaves out a polar vibration that came out imaginary or at zero, so a real crystal's value may be far higher for a field along that vibration's dipole.", "The lowest optical vibration's kinetic energy is 52% Sn and 48% Te, and the highest one's 51% Sr and 47% Te.", "By site, the lowest vibration's kinetic energy is 52% Sn and 48% Te2.", "The structure's symmetry forbids piezoelectricity."]}, "run_times": {"this_property": ["r²SCAN+rVV10 finite-difference Γ-point phonons with their ground state (8 atoms, 100 k-points): 40 s on 16 vCPUs (AMD EPYC).", "r²SCAN DFPT permittivity and Born charges with their ground state (8 atoms, 100 k-points, 363-point k-mesh for the density and further k-points of its own for the field's response): 74 s on 16 vCPUs (AMD EPYC).", "Together these used 30 vCPU-minutes."]}}